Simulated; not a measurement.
{"formula": "Ag2ScTe3", "space_group": "P2_1/m", "property": "Bader charges", "method": {"name": "r²SCAN+rVV10, with Bader's analysis of the density", "program": "our DFT code", "known_error": "In our tests on over 100 crystals, our DFT code's and VASP's mean charges of an element differed by 0.01 e in the median, and by about 0.3 e at most, in perchlorates, where our DFT code's match a calculation with all the electrons."}, "notes": ["Sites are numbered by element in the order of the structure's list, and are given only where an element's atoms differ by 0.05 e or more.", "A Bader charge is not an oxidation state: in a salt it's usually smaller, and in an alloy it also counts how the atoms share the space.", "Our own script averages the atoms' charges, and gives any maximum of the density on a bond between two like atoms of a non-metal or metalloid to those atoms.", "Electrons between the atoms, as in an electride, count as an atom's unless the density has a maximum there.", "The values leave out spin–orbit coupling."], "structure": {"cell": {"a": 7.822, "b": 3.951, "c": 10.987, "beta": 99.1}, "sites": [["Ag", "2e", 0.0626, 0.25, 0.4178], ["Ag", "2e", 0.6027, 0.25, 0.0765], ["Sc", "2e", 0.2214, 0.25, 0.7081], ["Te", "2e", 0.5792, 0.25, 0.8156], ["Te", "2e", 0.7054, 0.25, 0.4783], ["Te", "2e", 0.9569, 0.25, 0.1642]], "relaxed_in": "r²SCAN+rVV10", "starting_structure": "a calculated one from the Alexandria database"}, "values": {"mean_charges_e": {"Ag": -0.01, "Sc": 1.63, "Te": -0.53}, "charges_of_unlike_sites_e": {"Ag1": -0.05, "Ag2": 0.02, "Te1": -0.38, "Te2": -0.58, "Te3": -0.64}, "mean_basin_volumes_Å3": {"Ag": 21.0, "Sc": 11.7, "Te": 37.9}}, "ground_state": {"method": "r²SCAN+rVV10", "program": "our DFT code", "energy_above_hull_meV_per_atom": 92, "magnetic_order": "none"}, "run_times": {"this_property": ["Our DFT code, r²SCAN+rVV10 single point with Bader charges (12 atoms, 294 k-points): 27 s on 16 vCPUs (Intel Xeon)."]}}